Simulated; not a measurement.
{"formula": "KCu3S2", "space_group": "C2/m", "property": "relaxed structure and ground state", "method": {"name": "r²SCAN+rVV10", "program": "dft", "in_general": "The crystal is relaxed with density functional theory in a plane-wave PAW code, using r²SCAN+rVV10, with spin. That is r²SCAN, a meta-GGA functional, with the nonlocal rVV10 term for dispersion forces. DFT starts from a learned potential's guess (PET-MAD or PET-OMat) where that lies near the starting structure, and from the starting structure too where the guess goes far. A few collinear magnetic orders are tried wherever a moment survives, and the relaxation keeps the starting symmetry unless such an order lowers it. All this is at 0 K, for perfectly ordered crystals, without zero-point energy, spin–orbit coupling or a Hubbard U."}, "values": {"volume_Å3_per_atom": 17.37, "density_g_per_cm3": 4.68, "formation_energy_eV_per_atom": -0.575, "cohesive_energy_eV_per_atom": 3.82, "band_gap_eV": 0.77, "least_direct_gap_eV": 0.83, "magnetic_order": "none"}, "structure": {"cell": {"a": 14.439, "b": 3.845, "c": 8.159, "beta": 113}, "sites": [["K", "4i", 0.1345, 0, 0.0437], ["Cu", "4i", 0.0636, 0, 0.4106], ["Cu", "4i", 0.3102, 0, 0.5773], ["Cu", "4i", 0.4066, 0, 0.3607], ["S", "4i", 0.1941, 0, 0.692], ["S", "4i", 0.4775, 0, 0.7626]], "relaxed_in": "r²SCAN+rVV10", "starting_structure": "a measured one from the Crystallography Open Database", "before_relaxation": {"space_group": "C2/m", "cell": {"a": 14.773, "b": 3.946, "c": 8.182, "beta": 113.5}, "sites": [["K", "4i", 0.1346, 0, 0.0433], ["Cu", "4i", 0.0606, 0, 0.4021], ["Cu", "4i", 0.3116, 0, 0.5735], ["Cu", "4i", 0.4036, 0, 0.3564], ["S", "4i", 0.1953, 0, 0.6847], ["S", "4i", 0.4796, 0, 0.7605]]}}, "measured": ["Measured at an unlisted temperature: a = 14.773 Å, b = 3.946 Å, c = 8.182 Å and β = 113.50° (Zeitschrift für Naturforschung B 32, 11, 1977; COD 7221193). The relaxed volume is 4.7% smaller. In the measured cell, the relaxed fractional coordinates put every atom within 0.07 Å of its measured place."], "notes_on_the_results": {"notes": ["Relaxed KCu₃S₂: space group C2/m, 12 atoms in the primitive cell, 17.37 Å³ per atom, 4.68 g/cm³", "Neighbours: K has 7 S at 3.17 to 3.30 Å. Cu1 has 3 S (2 at 2.32 and 1 at 2.33 Å) and 7 Cu at 2.60 to 2.88 Å. Cu2 has 2 S at 2.22 and 2.30 Å (120° apart) and 5 Cu (2 at 2.57, 2 at 2.62 and 1 at 2.64 Å) [2 more S at 2.90 Å]. Cu3 has 3 S (1 at 2.26 and 2 at 2.35 Å) and 6 Cu at 2.60 to 2.88 Å [1 more S at 3.03 Å]. S1 has 4 Cu (1 at 2.22, 1 at 2.33 and 2 at 2.35 Å) and 3 K (2 at 3.21 and 1 at 3.30 Å). S2 has 4 Cu (1 at 2.26, 1 at 2.30 and 2 at 2.32 Å) and 4 K (2 at 3.17 and 2 at 3.29 Å) [SCu₄K₄ square antiprism]. The shortest K–Cu distance is 3.46 Å and K–K 3.66 Å.", "Formation energy: −0.575 eV per atom, from bcc K (space group Im-3m), fcc Cu (space group Fm-3m) and orthorhombic S₈ (space group Fddd).", "Magnetism: no moments survive from a start with parallel spins.", "Band gap (r²SCAN+rVV10): 0.77 eV, indirect, from the zone-boundary point k = (1, 0, −0.5) to Γ. The least direct gap is 0.83 eV, at Γ. Here k is in the reciprocal axes of the conventional cell."]}, "run_times": {"this_calculation": ["r²SCAN+rVV10 single point (12 atoms, 48 k-points, spin-polarised): 14 s on 4 vCPUs (AMD EPYC).", "r²SCAN+rVV10 single point, 2 runs (12 atoms): 6 s (288 k-points) and 12 s (200 k-points) on 16 vCPUs.", "r²SCAN+rVV10 relaxation (12 atoms, 96 k-points, 6 steps): 14 s on 16 vCPUs (Intel Xeon).", "r²SCAN+rVV10 single point with band energies, 2 runs (12 atoms, 108 k-points): 6 s (bands at 21 k-points) and 8 s (bands at 183 k-points) on 16 vCPUs (AMD EPYC).", "Together these used 13 vCPU-minutes."]}}